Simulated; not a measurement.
{"formula": "CdAlSbS", "space_group": "R3m", "property": "point defect", "of": {"defect": "C on Sb's site"}, "method": {"name": "r²SCAN+rVV10 supercell at one k-point, searched from several starting structures in PBEsol, corrected for its size, and set against HSE06's band edges", "program": "VASP 6.6.1, with our DFT code for the band edges and the permittivity, and pydefect 0.10.1 for the correction", "known_error": "Twenty-four acceptors' levels were 0.26 eV from measured ones on average, and mostly too deep; formation energies were 0.5 eV off for Schottky and Frenkel pairs, nearly all in halides, and a like calculation of neutral oxygen vacancies was 0.8 eV off."}, "notes": ["Charges from +1 to −1 were calculated, in a supercell of 48 atoms whose images lie 11.2 Å apart. There, at one mean-value k-point, away from Γ, VASP relaxed ten defect structures with PBEsol, and then, with r²SCAN+rVV10, the best at each charge that the defect held. A relaxation stops, often at its first step in the second functional, once it is predicted to gain under 4 meV more in the first or 8 meV in the second, and that gain is counted. One that runs out of steps may have up to 50 meV left. The size correction (after Kumagai and Oba) uses a static permittivity of 10.4 to 10.7 by axis.", "Only the nearest neighbours are listed, so longer bonds may be left out.", "The remaining notes are on the crystal's structure and ground state.", "Without spin–orbit coupling, a narrow gap in r²SCAN+rVV10 of a compound of Sb, Te, Hg or Tl can be too wide as well as too narrow.", "With spin–orbit coupling a gap in r²SCAN+rVV10 is usually too narrow, so it needn't be nearer the real one than the gap without."], "caution": "Some of these results are doubtful; see the notes after them.", "values": {"host_band_gap_eV": 1.05, "stable_charges": [0, -1], "transition_levels": [{"charges": "0/-1", "above_valence_band_eV": 0.05, "below_conduction_band_eV": 0.99, "kind": "shallow acceptor"}], "formation_energy_with_fermi_level_at_valence_band_top_eV": {"0": 3.04, "-1": 3.09}, "formation_energy_with_fermi_level_in_mid_gap_eV": 2.57, "growth_for_these_energies": {"favours_the_defect": "most", "chemical_potentials_from_elements_at_0_K_eV": {"C": -0.81, "Sb": -0.16}, "in_equilibrium_with": ["the phases into which the crystal would decompose, in its place", "elemental Cd", "solid Al₂S₃ from the Materials Project", "solid AlSb from the Materials Project", "solid CdSb from the Materials Project", "solid Al₄CS₄ from our own calculations"]}}, "structure": {"cell": {"a": 4.267, "c": 20.548}, "sites": [["Cd", "3a", 0, 0, 0], ["Al", "3a", 0, 0, 0.4883], ["Sb", "3a", 0, 0, 0.8657], ["S", "3a", 0, 0, 0.3769]], "relaxed_in": "r²SCAN+rVV10", "starting_structure": "a calculated one, made by putting other elements into a structure from the Materials Project or the Crystallography Open Database and relaxing it with the learned potential PET-OMat"}, "ground_state": {"method": "r²SCAN+rVV10", "program": "our DFT code", "energy_above_hull_meV_per_atom": 36, "magnetic_order": "none"}, "notes_on_the_results": {"notes": ["Aligned by the mean electrostatic potential, HSE06's valence-band top lies 0.22 eV below r²SCAN+rVV10's, and its conduction-band bottom 0.21 eV above r²SCAN+rVV10's, whose gap is 0.62 eV with the supercell's settings. These values leave out spin–orbit coupling, which narrows the ground state's gap by 0.20 eV. Unless it is said below, a deep level stays put while those edges move, so its depth changes by that edge's shift.", "The level (0/−1) is shallow: no deeper state of its hole was found by a search that began in PBEsol, and a hydrogen-like model with a calculated band mass of 0.43 free-electron masses binds it by roughly 0.052 eV.", "At a charge of −1, it has 3 Al at 2.00 Å and 1 Cd at 2.28 Å, where Sb had 3 Al at 2.62 Å and 1 Cd at 2.76 Å.", "These energies put the crystal 36 meV per atom above its competing phases of other formulas, so it is taken as level with them, which narrows the chemical potentials' range or fixes them.", "With the Fermi level at the valence-band top, the formation energy is 5.17 eV at a charge of +1. By these runs that charge is never stable, and in a larger cell the defect may not keep it."]}, "run_times": {"this_property": ["Our DFT code, r²SCAN single point, 2 runs (4 atoms): 5 s (108 k-points) and 8 s (392 k-points) on 4 vCPUs.", "Our DFT code, r²SCAN single point with band energies, 4 runs (4 atoms, 242 k-points): from 4 s (bands at 12 k-points) to 12 s (bands at 150 k-points) on 4 vCPUs, summing to 28 s.", "Our DFT code, HSE06 single point with band energies (4 atoms, 196 k-points, bands at 1 k-point): 20 s on 16 vCPUs (AMD EPYC 9R45).", "Our DFT code, r²SCAN single point with band energies (4 atoms, 196 k-points, bands at 4 k-points): 3 s on 4 vCPUs (Intel Xeon 6975P-C).", "Our DFT code, r²SCAN DFPT Γ-point phonons, permittivity and Born charges with their ground state (4 atoms, 392 k-points, further k-points of its own for the field's response): 3.9 min on 4 vCPUs (Intel Xeon Platinum 8259CL).", "pydefect, finite-size charge corrections, 9 runs: 2 to 3 s each on 4 vCPUs (AMD EPYC), summing to 26 s.", "Its runs, timed or not, include those on the perfect crystal, and any on an element, but not those behind its hull of competing phases."]}}